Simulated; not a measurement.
{"formula": "Pb3CuO4", "space_group": "Cmcm", "property": "refractive index and optical absorption", "method": {"name": "r²SCAN+rVV10 by independent particles, moved to HSE06's gap, without excitons, local fields, phonons or spin–orbit coupling", "program": "dft", "known_error": "We have no test on magnets, and in our tests on 54 other crystals with direct gaps over 1.2 eV, it missed the refractive index measured below the gap by 3% on average."}, "notes": ["The onsets share the error of HSE06's gap. In our tests on nine magnetic oxides of copper, HSE06's gap was always wider than the measured one, by 1.4 eV on average.", "The remaining notes are on the crystal's structure and ground state.", "r²SCAN binds monovalent Cu in oxides too weakly against divalent Cu and the metal, by about 0.1 eV for each Cu atom in our test against measurement. So it makes Cu₂O unstable against CuO and Cu, though the real one is stable.", "Without a U, the gap in r²SCAN+rVV10 of a compound with moments on an open d shell can be several times too narrow.", "r²SCAN+rVV10 can choose the wrong magnetic order, or give one to a crystal that really has none."], "caution": "Some of these results are doubtful; see the notes after them.", "values": {"refractive_index_at_long_wavelengths": 2.23, "electronic_permittivity": 4.96, "refractive_index_at_589_nm": 2.42, "refractive_index_at_589_nm_by_polarisation": {"along a": 2.77, "along b": 2.18, "along c": 2.26}, "birefringence_at_long_wavelengths": 0.309, "birefringence_at_589_nm": 0.586, "abbe_number": null, "onset_of_direct_absorption_at_1_per_μm_eV": 2.67, "onset_above_band_gap_eV": 0.07, "onset_of_direct_absorption_at_10_per_μm_eV": 2.71, "direct_absorption_at_589_nm_per_μm": 0, "efficiency_of_an_ideal_solar_cell_0.5_μm_thick_by_direct_absorption_percent": 9.0}, "structure": {"cell": {"a": 3.933, "b": 21.225, "c": 7.74}, "sites": [["Pb", "4c", 0, 0.0473, 0.25], ["Pb", "8f", 0, 0.3351, 0.5067], ["Cu", "4c", 0, 0.9032, 0.25], ["O", "4c", 0, 0.3909, 0.25], ["O", "4c", 0, 0.6041, 0.25], ["O", "8f", 0, 0.1079, 0.5059]], "relaxed_in": "r²SCAN+rVV10", "starting_structure": "a calculated one from the Alexandria database"}, "ground_state": {"method": "r²SCAN+rVV10", "program": "dft", "energy_above_hull_meV_per_atom": 79, "magnetic_order": "antiferromagnetic"}, "notes_on_the_results": {"notes": ["Every transition is moved up by 1.44 eV, which makes the least direct gap 2.67 eV, as in HSE06. The band gap in HSE06 is 2.60 eV, and without phonons nothing is absorbed between the two.", "The transition across r²SCAN+rVV10's least direct gap is weak: its Kane energy 2|p|²/m is 0.87 eV, as a mean over polarisations (2.6 along a, 0.00 along b and 0.00 along c). That is summed over the 2 transitions within about 0.03 eV of the lowest. The first transition at that point whose mean Kane energy is 1 eV or more lies 2.39 eV higher. But absorption is strong just above that gap, so the transition across the least direct gap doesn't describe the edge.", "Some polarisation reaches 1 per μm at 2.67 eV, and at 3.10 eV all of them do, a spread of 0.42 eV. By axis, it is first reached at 2.67 eV along a, 3.10 eV along b and 3.04 eV along c.", "Up to 10 eV, the mean ε₂, smoothed by 0.1 eV, has peaks of 5.0 at 2.8 eV and 7.2 at 5.7 eV.", "The mean index rises by 0.3593 from 656 to 486 nm, for an Abbe number of 4.0, which doesn't count, since the crystal absorbs at or near those wavelengths.", "Sunlight (AM1.5G) offers 5.0 mA/cm² above the band gap of 2.60 eV, of which a film 500 nm thick on a mirror, with no reflection at its front, absorbs 4.2 by direct transitions. With only the radiative loss of a perfect absorber with that gap, a film's efficiency would be 9.0%. That is as uncertain as the absorption near the edge.", "The shift exceeds the gap that it corrects, so the strength of the absorption near the edge is uncertain. Where that absorption is strong, the index is uncertain too, even at long wavelengths. In a magnet one shift for all transitions is crude, and those within an ion's own shell, which colour many such crystals, are missing. Local fields would lower the index and the absorption most for light polarised perpendicular to its layers. In our tests on four layered semiconductors, that index less the one within the layers was 0.2 to 0.6 too high, so a large birefringence may be half the real one, and a small one many times too small or of the wrong sign. If p, d or f levels of Pb form a band edge, spin–orbit coupling mixes them, which can brighten a weak or forbidden transition, though not one that parity forbids, and can shrink the spread between polarisations.", "The remaining notes are on the crystal's structure and ground state.", "The crystal's relaxation began in space group Pmmn with 16 atoms in the primitive cell, and didn't keep that symmetry."]}, "run_times": {"this_property": ["HSE06 single point with band energies (32 atoms, 12 k-points, bands at 8 k-points, spin-polarised): 2.0 min on 32 vCPUs (Intel Xeon).", "r²SCAN+rVV10 single point with independent-particle optics (32 atoms, 60 k-points, 30-point k-mesh for the optics, 294 bands, k·p interpolation between the k-points, spin-polarised): 3.4 min on 16 vCPUs (Intel Xeon).", "r²SCAN+rVV10 single point with independent-particle optics (32 atoms, 60 k-points, 1 k-point for the optics, 45 empty bands, spin-polarised): 93 s on 16 vCPUs (Intel Xeon).", "Together these used 2.4 vCPU-hours."]}}